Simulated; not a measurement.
{"formula": "RaAlSi4O3N5", "space_group": "Cmc2_1", "property": "electric field gradients and quadrupole couplings", "method": {"name": "r²SCAN", "program": "dft", "known_error": "In our tests on 74 crystals, 83 quadrupole couplings of various elements lay typically 10% from the measured ones, and within 25% four times in five, though small ones can be far off."}, "notes": ["The gradients are for atoms at rest. Vzz is the tensor's principal value of largest size. A coupling is the size of eQVzz/h, for the isotope's tabulated quadrupole moment Q (Stone, IAEA, INDC(NDS)-0833, 2021). A site's number counts its element's sites in the structure's order.", "We haven't compared a gradient at Ra with measurement, so the known error doesn't cover it.", "The values leave out spin–orbit coupling.", "The remaining notes are on the crystal's structure and ground state.", "Nearly all the compounds of Ra from which the hull is built are copies of like elements' compounds, so a missing competing phase is likelier than usual.", "The gap in r²SCAN is typically 20 to 30% too narrow, by our tests."], "caution": "Some of these results are doubtful; see the notes after them.", "structure": {"cell": {"a": 5.652, "b": 13.711, "c": 9.43}, "sites": [["Ra", "4a", 0, 0.023, 0], ["Al", "4a", 0, 0.4716, 0.2687], ["Si", "4a", 0, 0.2893, 0.0577], ["Si", "4a", 0, 0.2975, 0.4997], ["Si", "8b", 0.2477, 0.3263, 0.7794], ["O", "4a", 0, 0.4003, 0.1139], ["O", "8b", 0.2435, 0.4452, 0.7598], ["N", "4a", 0, 0.2007, 0.3744], ["N", "4a", 0, 0.2896, 0.8726], ["N", "4a", 0, 0.407, 0.4308], ["N", "8b", 0.2504, 0.2753, 0.6112]], "relaxed_in": "r²SCAN", "starting_structure": "a guess, made by putting other elements into another crystal's structure, with its cell estimated from like compounds, by learned potentials and a fit to DFT's volumes"}, "values": {"sites": {"Ra": {"Vzz_1e21_V_per_m2": 45.1, "asymmetry": 0.04}, "Al": {"Vzz_1e21_V_per_m2": -3.17, "asymmetry": 0.66, "Vzz_axis": "towards a neighbouring N", "isotope": "27Al", "quadrupole_coupling_size_MHz": 11.2, "highest_NQR_line_MHz": 3.15}, "Si1": {"Vzz_1e21_V_per_m2": -1.55, "asymmetry": 0.64}, "Si2": {"Vzz_1e21_V_per_m2": -5.46, "asymmetry": 0.0}, "Si3": {"Vzz_1e21_V_per_m2": 0.71, "asymmetry": 0.99}, "O1": {"Vzz_1e21_V_per_m2": 5.97, "asymmetry": 0.25, "isotope": "17O", "quadrupole_coupling_size_MHz": 3.7, "highest_NQR_line_MHz": 1.1}, "O2": {"Vzz_1e21_V_per_m2": 6.05, "asymmetry": 0.22, "isotope": "17O", "quadrupole_coupling_size_MHz": 3.75, "highest_NQR_line_MHz": 1.11}, "N1": {"Vzz_1e21_V_per_m2": -3.73, "asymmetry": 0.1, "isotope": "14N", "quadrupole_coupling_size_MHz": 1.84, "highest_NQR_line_MHz": 1.43}, "N2": {"Vzz_1e21_V_per_m2": -4.1, "asymmetry": 0.23, "isotope": "14N", "quadrupole_coupling_size_MHz": 2.03, "highest_NQR_line_MHz": 1.63}, "N3": {"Vzz_1e21_V_per_m2": -1.32, "asymmetry": 0.44, "isotope": "14N", "quadrupole_coupling_size_MHz": 0.651, "highest_NQR_line_MHz": 0.56}, "N4": {"Vzz_1e21_V_per_m2": -4.43, "asymmetry": 0.07, "isotope": "14N", "quadrupole_coupling_size_MHz": 2.19, "highest_NQR_line_MHz": 1.68}}}, "ground_state": {"method": "r²SCAN", "program": "dft", "energy_above_hull_meV_per_atom": 43, "magnetic_order": "none"}, "notes_on_the_results": {"notes": ["By Löwdin's projections, Al's p orbital along the axis of Vzz holds 0.46 electrons, and the two across it 0.41 each on average. These counts move charge from anions to cations, so they compare only between sites with like neighbours, and to about 0.03 electron. In our tests an imbalance of under 0.2 electron followed the gradient poorly.", "Where the asymmetry is near 1, Vzz's sign and axis say little."]}, "run_times": {"this_property": ["r²SCAN single point with electric field gradients (28 atoms, 120 k-points): 18 s on 16 vCPUs (Intel Xeon).", "r²SCAN single point (28 atoms, 120 k-points): 30 s on 16 vCPUs (Intel Xeon).", "Together these used 13 vCPU-minutes."]}}